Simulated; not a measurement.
{"solid": "MoAl12", "about": "A crystal that was tested as a rival to conductors in their atomic layer deposition. It may be unstable, or no solid at these temperatures. It was relaxed from a database's structure, with no shaking. No other forms were searched, so this needn't be the lowest or the usual one.", "method": "Plane-wave PAW DFT, with no Hubbard U or spin–orbit coupling. rev-vdW-DF2 made the structures, and the other functionals are single points on those. Each energy had a search for lower electronic states, and is extrapolated to no smearing. optB88-vdW is close kin to rev-vdW-DF2, so their agreement shows little, and RPBE has no dispersion, which leaves layered and molecular crystals strained or unbound. Every functional's thermal terms come from rev-vdW-DF2's harmonic phonons (by phonopy), at a fixed volume, with no electronic, magnetic or configurational entropy. Melting, sublimation and other changes of phase are ignored.", "lab_check": "Against 26 measured enthalpies of formation of silicides and aluminides, the mean absolute error was 0.032 eV an atom (5.9% of the mean size) in rev-vdW-DF2, 0.046 (8.6%) in r²SCAN+rVV10, 0.049 (9.1%) in optB88-vdW and 0.026 (4.8%) in RPBE. In rev-vdW-DF2, 226 differences between them of over 0.1 eV an atom (0.29 on average) were 15% off, and 100% had the right sign. So rev-vdW-DF2 met our pass mark (0.07 eV an atom and 15%, with differences under 50% off and 85% right in sign). Other solids weren't checked.", "formation_in_eV_an_atom": {"from": "solid Mo and solid Al", "static_energy": {"rev-vdW-DF2": -0.123, "r²SCAN+rVV10": -0.108, "optB88-vdW": -0.139, "RPBE": -0.114}, "agreement_on_that": "The methods agree on the sign, and range over 0.03 eV an atom, or 26% of their mean.", "enthalpy_at_298_K": {"rev-vdW-DF2": -0.121, "r²SCAN+rVV10": -0.106, "optB88-vdW": -0.137, "RPBE": -0.112}, "free_energy_at_200_°C": {"rev-vdW-DF2": -0.111, "r²SCAN+rVV10": -0.097, "optB88-vdW": -0.128, "RPBE": -0.102}, "free_energy_at_300_°C": {"rev-vdW-DF2": -0.109, "r²SCAN+rVV10": -0.094, "optB88-vdW": -0.125, "RPBE": -0.1}, "free_energy_at_400_°C": {"rev-vdW-DF2": -0.107, "r²SCAN+rVV10": -0.092, "optB88-vdW": -0.123, "RPBE": -0.098}}, "in_rev-vdW-DF2": {"space_group": "Im-3 (204)", "volume_in_Å³_an_atom": 16.74, "shortest_distances_in_Å": {"Al–Al": 2.786, "Al–Mo": 2.731}, "structure": {"cell": {"a_Å": 6.563, "b_Å": 6.563, "c_Å": 6.563, "alpha": 109.471, "beta": 109.471, "gamma": 109.471}, "fractional_positions": "Al 0.1864 0.4948 0.3084; Al 0.1220 0.3084 0.8136; Al 0.6916 0.1864 0.8780; Al 0.5052 0.6916 0.8136; Al 0.3084 0.8136 0.1220; Al 0.8780 0.6916 0.1864; Al 0.6916 0.8136 0.5052; Al 0.3084 0.1864 0.4948; Al 0.4948 0.3084 0.1864; Al 0.8136 0.1220 0.3084; Al 0.1864 0.8780 0.6916; Al 0.8136 0.5052 0.6916; Mo 0.0000 0.0000 0.0000"}, "phonons": {"atoms_in_the_supercell": 52, "highest_in_cm⁻¹_with_no_LO–TO_splitting": 356, "zero_point_energy_in_eV_an_atom": 0.041, "entropy_at_298_K_in_J/K_a_mole_of_formula_units": 338.6}}, "run_times": ["rev-vdW-DF2 relaxation of a crystal (13 atoms): 6 s on 16 vCPUs (AMD EPYC).", "rev-vdW-DF2 single point, with a search for lower electronic states (13 atoms): 9 s on 16 vCPUs (AMD EPYC).", "r²SCAN+rVV10 single point, with a search for lower electronic states (13 atoms): 11 s on 16 vCPUs (AMD EPYC).", "optB88-vdW single point, with a search for lower electronic states (13 atoms): 10 s on 16 vCPUs (AMD EPYC).", "RPBE single point, with a search for lower electronic states (13 atoms): 8 s on 16 vCPUs (AMD EPYC).", "rev-vdW-DF2 forces for phonopy's finite displacements, in the DFT code (52 atoms): 36 s on 16 vCPUs (AMD EPYC)."]}